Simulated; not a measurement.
{"formula": "SrYMg2Ni8", "space_group": "R3m", "property": "relaxed structure and formation energy", "method": {"name": "r²SCAN", "program": "dft", "known_error": "On magnetic metals in our tests, it missed measured formation enthalpies by 0.08 eV per atom and volumes by 2% on average. Its competing phases and elements may have used any of our builds. Put on one zero, their energies agreed within 0.13 meV per atom in nine of ten, but about one magnetic run in fifty ended in another state."}, "notes": ["A learned potential took the relaxation's first steps, and DFT finished it. No distortion of lower symmetry was looked for, except any that an order of spins or orbitals brings, so the crystal may be unstable against one.", "The hull is built from a list of measured and predicted phases of these elements, in the same method. Most of those were relaxed by a learned potential and then loosely by DFT, which in a few left the potential's cell as it was.", "In our tests the cohesive energies of 22 transition metals missed by 0.4 eV per atom on average, and a compound carries its elements' errors in proportion.", "The states at the Fermi level are averaged over about 0.1 eV.", "A label such as Mg1 counts that element's sites, in the structure's order.", "Our list of phases has no other structure of this formula, so none was compared."], "caution": "Some of these results are doubtful; see the notes after them.", "structure": {"cell": {"a": 4.958, "c": 24.328}, "sites": [["Sr", "3a", 0, 0, 0], ["Y", "3a", 0, 0, 0.4993], ["Mg", "3a", 0, 0, 0.3752], ["Mg", "3a", 0, 0, 0.8744], ["Ni", "3a", 0, 0, 0.1875], ["Ni", "3a", 0, 0, 0.6881], ["Ni", "9b", 0.1631, 0.8369, 0.7725], ["Ni", "9b", 0.1666, 0.8334, 0.2679]], "relaxed_in": "r²SCAN", "before_relaxation": {"source": "a calculated one, made by putting other elements into a structure from the Materials Project or the Crystallography Open Database and relaxing it with the learned potential PET-OMat", "space_group": "R3m", "cell": {"a": 4.992, "c": 24.479}, "sites": [["Sr", "3a", 0, 0, 0], ["Y", "3a", 0, 0, 0.4994], ["Mg", "3a", 0, 0, 0.3754], ["Mg", "3a", 0, 0, 0.8743], ["Ni", "3a", 0, 0, 0.1874], ["Ni", "3a", 0, 0, 0.688], ["Ni", "9b", 0.1634, 0.8366, 0.7725], ["Ni", "9b", 0.1666, 0.8334, 0.2678]]}}, "values": {"formation_energy_eV_per_atom": -0.158, "energy_above_hull_meV_per_atom": 67, "cohesive_energy_eV_per_atom": 4.04, "band_gap_eV": 0.0, "states_at_fermi_level_per_eV_per_atom": 0.83, "unenhanced_sommerfeld_coefficient_mJ_per_K2_per_mol_of_atoms": 1.96, "density_g_per_cm3": 6.68, "volume_Å3_per_atom": 14.39, "magnetic_order": "ferromagnetic", "kind_of_order_is_decided_in_this_method": false, "net_moment_μB_per_formula_unit": 1.99, "dimensions_of_bonding": 3, "is_polar": true, "nearest_neighbours_Å": {"Ni–Ni": 2.42, "Mg–Ni": 2.85, "Y–Ni": 2.86, "Sr–Ni": 2.91}, "neighbours": {"Sr": "12 Ni (3 at 2.91, 6 at 2.95 and 3 at 2.96 Å) and 4 Mg (3 at 3.04 and 1 at 3.06 Å)", "Y": "12 Ni (3 at 2.86, 6 at 2.88 and 3 at 2.91 Å) and 4 Mg (1 at 3.02 and 3 at 3.04 Å)", "Mg1": "12 Ni (3 at 2.91, 6 at 2.93 and 3 at 2.98 Å), 1 Y at 3.02 Å and 3 Sr at 3.04 Å", "Mg2": "12 Ni (3 at 2.85, 6 at 2.88 and 3 at 2.90 Å), 3 Y at 3.04 Å and 1 Sr at 3.06 Å", "Ni1": "6 Ni (3 at 2.42 and 3 at 2.47 Å), 3 Mg at 2.90 Å and 3 Y at 2.91 Å [icosahedron]", "Ni2": "6 Ni (3 at 2.48 and 3 at 2.55 Å), 3 Mg at 2.91 Å and 3 Sr at 2.91 Å [icosahedron]", "Ni3": "6 Ni at 2.43 to 2.53 Å, 3 Mg (1 at 2.85 and 2 at 2.93 Å), 2 Y at 2.88 Å and 1 Sr at 2.96 Å [icosahedron]", "Ni4": "6 Ni (1 at 2.42, 4 at 2.48 and 1 at 2.55 Å), 1 Y at 2.86 Å, 3 Mg (2 at 2.88 and 1 at 2.98 Å) and 2 Sr at 2.95 Å [icosahedron]"}, "lowest_mixture_of_other_formulas": [{"formula": "YMg2Ni9", "space_group": "R-3m", "share_of_atoms": 0.667, "formation_energy_eV_per_atom": -0.232, "structure_is_by_analogy": true}, {"formula": "YMgNi4", "space_group": "F-43m", "share_of_atoms": 0.167, "formation_energy_eV_per_atom": -0.337, "structure_is_from": "the Materials Project"}, {"formula": "MgNi2", "space_group": "P6_3/mmc", "share_of_atoms": 0.083, "formation_energy_eV_per_atom": -0.167, "structure_is_from": "the Materials Project"}, {"formula": "Sr", "share_of_atoms": 0.083}], "energy_above_that_mixture_meV_per_atom": 67}, "notes_on_the_results": {"notes": ["The formation energy is relative to fcc Sr (ferromagnetic in r²SCAN, unlike the real metal; the moments lower that metal by about 8 meV per Sr atom), hcp Y (ferromagnetic in r²SCAN, unlike the real metal; the moments lower that metal by about 40 meV per Y atom), hcp Mg and ferromagnetic fcc Ni.", "The magnetic order is undecided, since the lowest states are too close to rank with confidence. DFT often gives a metal weak moments that the real one lacks, so this one's may not be real."]}, "run_times": {"relaxation_and_ground_state": ["The learned potential PET-OMat, first guess at the structure, which DFT may not use (12 atoms): 10 s on 4 vCPUs (AMD EPYC).", "r²SCAN single point, 8 runs (12 atoms): from 24 s (196 k-points, light settings) to 75 s (196 k-points, spin-polarised, light settings) on 4 vCPUs (Intel Xeon), summing to 6.2 min.", "r²SCAN single point, 35 runs (spin-polarised): from 10 s (12 atoms, 196 k-points, light settings) to 83 s (24 atoms, 98 k-points, light settings) on 16 vCPUs, summing to 18 min.", "r²SCAN relaxation (12 atoms, 256 k-points, spin-polarised, 4 steps): 14 s on 16 vCPUs (AMD EPYC).", "r²SCAN single point, 2 runs (12 atoms, 196 k-points, spin-polarised, light settings): 3.7 to 8.1 min each on 4 vCPUs (Intel Xeon).", "r²SCAN single point, 8 runs (12 atoms, 196 k-points, spin-polarised, light settings): 55 s to 8.1 min each on 16 vCPUs, summing to 31 min.", "r²SCAN single point with band energies (12 atoms, 512 k-points, bands at 150 k-points, spin-polarised): 3.0 min on 16 vCPUs (Intel Xeon).", "Together these used 15 vCPU-hours."]}}